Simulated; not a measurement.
{"formula": "AuGe(PO4)2", "space_group": "C2/m", "property": "magnetic ground state among collinear orders", "method": {"name": "r²SCAN", "program": "dft", "known_error": "On insulators without a U in our tests, it told rightly whether a magnet has a net moment or is an antiferromagnet in 124 of 135, missed measured ordered moments by 0.4 μB on average, and gave an order to 9 of 22 that really have none. Its competing phases and elements may have used any of our builds. Put on one zero, their energies agreed within 0.13 meV per atom in nine of ten, but about one magnetic run in fifty ended in another state."}, "notes": ["The moments are spins alone, and a site's is that within a sphere whose radius is about 0.4 of its atom's shortest bond.", "A label such as O2 counts that element's sites, in the structure's order.", "The values with spin–orbit coupling rest on a further run, with no atom moved and the spins started along c. All the others leave it out."], "caution": "Some of these results are doubtful; see the notes after them.", "values": {"magnetic_order": "antiferromagnetic", "kind_of_order_is_decided_in_this_method": true, "net_moment_μB_per_formula_unit": 0.0, "site_moments_μB": {"Au": [0.43, -0.43], "O2": [0.04, -0.04], "O3": [0.03, -0.03]}, "with_spin_orbit": {"sizes_of_spin_moments_μB": {"Au": 0.4}}, "without_it_on_the_same_k_points": {"sizes_of_spin_moments_μB": {"Au": 0.43}}, "list_of_orders": [{"order": "the ground state's order (spins opposed in half of the Au–Au pairs at 4.73 Å and all at 7.11 Å)", "energy_meV_per_magnetic_atom": -11.0}, {"order": "spins opposed in half of the Au–Au pairs at 4.73 Å and none at 7.11 Å", "energy_meV_per_magnetic_atom": -7.9}, {"order": "spins opposed in none of the Au–Au pairs at 4.73 Å and all at 7.11 Å", "energy_meV_per_magnetic_atom": -4.6}, {"order": "spins opposed in all of the Au–Au pairs at 4.73 Å and all at 7.11 Å", "energy_meV_per_magnetic_atom": -2.4}, {"order": "parallel spins", "energy_meV_per_magnetic_atom": 0}]}, "structure": {"cell": {"a": 7.953, "b": 5.13, "c": 7.109, "beta": 95.68}, "sites": [["Au", "2a", 0, 0, 0], ["Ge", "2c", 0, 0, 0.5], ["P", "4i", 0.3362, 0, 0.2901], ["O", "4i", 0.2218, 0, 0.4493], ["O", "4i", 0.2486, 0, 0.0906], ["O", "8j", 0.0478, 0.2553, 0.6898]], "relaxed_in": "r²SCAN", "starting_structure": "a calculated one from the Alexandria database"}, "ground_state": {"method": "r²SCAN", "program": "dft", "energy_above_hull_meV_per_atom": 82}, "notes_on_the_results": {"notes": ["By their coarse meshes of k-points, the list's energies can be several meV off.", "Spins are opposed in half of the Au–Au pairs at 4.73 Å and in all at 5.13 Å. The spins form alternating (1 1 −1) layers, 3.8 Å apart.", "This is the lowest state found from seven collinear starts. The list's distances and energies, per Au, are from rougher runs with fewer k-points, on the structure relaxed from parallel spins. With the full k-points, and relaxed only where that promised a gain, this state lies 11.0 meV per Au below parallel spins. Relaxing this order promised next to no gain, so its structure is the one to which the parallel start relaxed. The list leaves out further states, from +0.4 up.", "Without a U, the gap in r²SCAN of a compound with moments on an open d shell can be several times too narrow."]}}